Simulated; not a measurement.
{"formula": "Zr2PdCu3Al2", "space_group": "P3m1", "property": "Bader charges", "method": {"name": "r²SCAN, with Bader's analysis of the density", "program": "our DFT code", "known_error": "In our tests on over 100 crystals, our DFT code's and VASP's mean charges of an element differed by 0.01 e in the median, and by about 0.3 e at most, in perchlorates, where our DFT code's match a calculation with all the electrons."}, "notes": ["Sites are numbered by element in the order of the structure's list, and are given only where an element's atoms differ by 0.05 e or more.", "A Bader charge is not an oxidation state: in a salt it's usually smaller, and in an alloy it also counts how the atoms share the space.", "Our own script averages the atoms' charges, and gives any maximum of the density on a bond between two like atoms of a non-metal or metalloid to those atoms.", "Electrons between the atoms, as in an electride, count as an atom's unless the density has a maximum there."], "structure": {"cell": {"a": 4.238, "c": 8.113}, "sites": [["Zr", "1a", 0, 0, 0], ["Zr", "1b", "1/3", "2/3", 0.4917], ["Pd", "1a", 0, 0, 0.6615], ["Cu", "1a", 0, 0, 0.3292], ["Cu", "1b", "1/3", "2/3", 0.1563], ["Cu", "1b", "1/3", "2/3", 0.834], ["Al", "1c", "2/3", "1/3", 0.2339], ["Al", "1c", "2/3", "1/3", 0.7591]], "relaxed_in": "r²SCAN", "starting_structure": "a calculated one from the Open Quantum Materials Database"}, "values": {"mean_charges_e": {"Zr": 1.61, "Pd": -1.94, "Cu": -1.27, "Al": 1.27}, "charges_of_unlike_sites_e": {"Zr1": 1.57, "Zr2": 1.65, "Cu1": -1.23, "Cu2": -1.4, "Cu3": -1.19, "Al1": 1.08, "Al2": 1.47}, "mean_basin_volumes_Å3": {"Zr": 14.3, "Pd": 23.4, "Cu": 17.9, "Al": 10.3}}, "ground_state": {"method": "r²SCAN", "program": "our DFT code", "energy_above_hull_meV_per_atom": 24, "magnetic_order": "none"}, "run_times": {"this_property": ["Our DFT code, r²SCAN single point with Bader charges (8 atoms, 882 k-points): 62 s on 4 vCPUs (AMD EPYC)."]}}